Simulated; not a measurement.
{"formula": "CoF3", "space_group": "P4/mbm", "property": "phonon spectrum", "method": {"name": "harmonic phonons by finite displacements in r²SCAN+U", "program": "Our DFT code for the forces and phonopy 4.13 for the interpolation, with our own scripts for the force constants and sums", "known_error": "In our tests of r²SCAN, 11 of 136 crystals with a measured structure had an imaginary mode, and in 7 crystals whose lowest mode was at 20i to 73i cm⁻¹, VASP's lay within 9 cm⁻¹ of it."}, "notes": ["The force constants are from frozen waves at 9 distinct wavevectors, on a superlattice that is at least 10 Å across.", "The LO–TO splitting is from Born charges and ε∞ found by perturbation theory in our DFT code with PBEsol+U, on the crystal as relaxed in PBEsol+U, with a U of 3.32 eV on Co, so the longitudinal modes and the highest frequency are less sure than the rest.", "The optical frequencies at Γ are without the shift of the longitudinal modes.", "The zone's boundary is listed only where a wave doubles the cell.", "The dispersion's lines are in the reciprocal axes of the conventional cell, and run from Γ up to the wave that doubles the primitive cell. A point with * is interpolated, which is least sure for the lowest branches, and can make a real mode imaginary. At ζ = 0 the longitudinal modes have their shift for that direction.", "A negative frequency is an imaginary one.", "The remaining notes are on the crystal's structure and ground state.", "In our tests on five chlorides and bromides, the gap in r²SCAN with a U was up to 1.5 eV too narrow. We have tested no fluoride, whose gap may be several eV too narrow.", "r²SCAN+U can choose the wrong magnetic order, or give one to a crystal that really has none."], "caution": "Some of these results are doubtful; see the notes after them.", "values": {"has_imaginary_modes": true, "most_imaginary_frequency_cm-1": -61, "most_imaginary_at": "Z", "highest_frequency_cm-1": 677, "optical_frequencies_at_gamma_cm-1": [-55, 142, 143, 143, 158, 158, 173, 184, 184, 216, 216, 230, 261, 353, 353, 460, 529, 536, 552, 552, 630], "highest_longitudinal_frequency_at_gamma_cm-1": 677, "frequencies_at_zone_boundary_cm-1": {"Z": [-61, -61, -55, 82, 82, 127, 127, 184, 186, 186, 203, 214, 214, 258, 339, 339, 352, 394, 451, 464, 546, 546, 591, 656], "A": [-60, -60, 129, 129, 131, 131, 178, 178, 185, 185, 194, 194, 213, 213, 348, 348, 367, 367, 462, 462, 545, 545, 626, 626], "X": [67, 67, 106, 106, 158, 158, 159, 159, 163, 163, 205, 205, 212, 212, 277, 277, 308, 308, 507, 507, 532, 532, 663, 663], "R": [70, 70, 94, 94, 106, 106, 181, 181, 208, 208, 223, 223, 254, 254, 272, 272, 370, 370, 464, 464, 522, 522, 658, 658], "M": [72, 72, 82, 82, 142, 142, 167, 167, 178, 178, 196, 196, 207, 207, 211, 211, 373, 373, 532, 532, 553, 553, 592, 592]}, "dispersion_cm-1": {"(ζ, 0, 0)": {"ζ = 0": [-55, 0, 0, 0, 142, 143, 143, 158, 163, 173, 184, 187, 216, 230, 261, 269, 353, 361, 460, 529, 536, 552, 630, 677], "ζ = 1/8*": [-40, 16, 45, 54, 124, 145, 157, 161, 165, 172, 183, 185, 219, 228, 258, 272, 349, 354, 464, 529, 536, 548, 634, 676], "ζ = 1/4*": [32, 45, 84, 103, 105, 148, 153, 169, 172, 177, 180, 181, 224, 230, 249, 279, 335, 339, 476, 530, 535, 537, 644, 674], "ζ = 3/8*": [49, 83, 86, 108, 141, 150, 153, 164, 170, 174, 190, 192, 216, 233, 250, 290, 309, 324, 491, 522, 531, 534, 654, 670], "ζ = 1/2": [67, 67, 106, 106, 158, 158, 159, 159, 163, 163, 205, 205, 212, 212, 277, 277, 308, 308, 507, 507, 532, 532, 663, 663]}, "(ζ, ζ, 0)": {"ζ = 0": [-55, 0, 0, 0, 142, 143, 143, 158, 163, 173, 184, 187, 216, 230, 261, 269, 353, 361, 460, 529, 536, 552, 630, 677], "ζ = 1/8*": [-17, 23, 38, 89, 118, 143, 160, 163, 168, 170, 181, 184, 217, 227, 255, 277, 335, 358, 468, 530, 535, 553, 630, 674], "ζ = 1/4*": [47, 60, 87, 98, 143, 156, 160, 163, 166, 167, 184, 191, 217, 220, 240, 275, 308, 366, 489, 531, 534, 554, 623, 660], "ζ = 3/8*": [70, 71, 86, 115, 136, 142, 150, 167, 174, 183, 190, 206, 209, 213, 218, 223, 349, 371, 521, 532, 533, 554, 604, 626], "ζ = 1/2": [72, 72, 82, 82, 142, 142, 167, 167, 178, 178, 196, 196, 207, 207, 211, 211, 373, 373, 532, 532, 553, 553, 592, 592]}, "(0, 0, ζ)": {"ζ = 0": [-55, 0, 0, 0, 142, 143, 143, 158, 158, 173, 184, 184, 216, 216, 261, 276, 353, 353, 460, 529, 552, 552, 630, 661], "ζ = 1/8*": [-55, 22, 22, 93, 123, 123, 160, 160, 174, 183, 188, 188, 213, 213, 260, 288, 351, 351, 459, 517, 551, 551, 640, 656], "ζ = 1/4": [-55, 45, 45, 81, 81, 155, 155, 162, 178, 189, 189, 212, 212, 258, 259, 322, 346, 346, 457, 495, 549, 549, 638, 653], "ζ = 3/8*": [-55, -29, -29, 69, 69, 139, 139, 182, 187, 187, 195, 213, 213, 258, 324, 341, 341, 368, 454, 474, 547, 547, 609, 657], "ζ = 1/2": [-61, -61, -55, 82, 82, 127, 127, 184, 186, 186, 203, 214, 214, 258, 339, 339, 352, 394, 451, 464, 546, 546, 591, 656]}}, "density_of_states": {"bin_width_cm-1": 40, "percent_of_modes": [1, 5, 12, 9, 16, 13, 5, 4, 7, 2, 0, 4, 4, 9, 0, 2, 6], "percent_imaginary": 1.4}, "mean_frequency_cm-1": null, "zero_point_energy_meV_per_atom": null, "vibrational_entropy_J_per_K_mol_atoms": null, "isochoric_heat_capacity_J_per_K_mol_atoms": null}, "structure": {"cell": {"a": 5.371, "c": 3.83}, "sites": [["Co", "2c", 0, 0.5, 0.5], ["F", "2d", 0, 0.5, 0], ["F", "4h", 0.2424, 0.7424, 0.5]], "relaxed_in": "r²SCAN+U (U = 2.3 eV on Co)", "starting_structure": "a calculated one from the Materials Project"}, "ground_state": {"method": "r²SCAN+U", "program": "our DFT code", "energy_above_hull_meV_per_atom": 18, "magnetic_order": "antiferromagnetic"}, "notes_on_the_results": {"notes": ["There are imaginary modes at 4 of the 9 wavevectors that were calculated. The lowest calculated mode is 61i cm⁻¹ at Z. It has 100% of its kinetic energy on F. F moves furthest. So the crystal would distort at 0 K, unless zero-point motion prevents it. Heat can make such a structure stable, which harmonic phonons can't show.", "The sums over the modes don't count as values, since they need every mode to be real. With every imaginary mode, which is 1.4% of all, taken as a real one of the same size, the sums over the zone give a mean frequency of 281 cm⁻¹, a zero-point energy of 52.3 meV per atom, and at 298 K an entropy of 25.3 and a heat capacity of 20.8 J/(K·mol of atoms). The lowest gap in the spectrum runs from 394 to 451 cm⁻¹.", "The forces are those of its calculated antiferromagnetic order at 0 K.", "The remaining notes are on the crystal's structure and ground state.", "The crystal lies 18 meV per atom above another structure of this formula, in space group C2/c."]}, "run_times": {"this_property": ["Our DFT code, r²SCAN+U single point (16 atoms, 64 k-points, spin-polarised): 11 s on 4 vCPUs (AMD EPYC).", "Our DFT code, r²SCAN+U single point, 28 runs (spin-polarised): from 10 s (16 atoms, 64 k-points) to 2.2 min (32 atoms, 32 k-points) on 16 vCPUs, summing to 20 min.", "Our DFT code, PBEsol+U single point, 4 runs (16 atoms, 36 k-points, spin-polarised): from 4 s to 15 s (both of those: light settings) on 4 vCPUs, summing to 43 s.", "Our DFT code, PBEsol+U search for the lowest filling of the orbitals, 2 runs (16 atoms, 18 k-points, spin-polarised, light settings): 7 to 55 s each on 4 vCPUs (Intel Xeon).", "Our DFT code, PBEsol+U relaxation (16 atoms, 36 k-points, spin-polarised, 7 steps): 10 s on 4 vCPUs (AMD EPYC).", "Our DFT code, PBEsol+U relaxation (16 atoms, 245 k-points, spin-polarised, 2 steps): 14 s on 16 vCPUs (Intel Xeon).", "Our DFT code, PBEsol+U single point with band energies (16 atoms, 245 k-points, bands at 40 k-points, spin-polarised): 8 s on 16 vCPUs (AMD EPYC).", "Our DFT code, PBEsol+U single point with band energies (16 atoms, 245 k-points, bands at 19 k-points, spin-polarised): 10 s on 4 vCPUs (AMD EPYC).", "Our DFT code, PBEsol+U DFPT permittivity and Born charges with their ground state (16 atoms, 64 k-points, further k-points of its own for the field's response, spin-polarised): 42 s on 16 vCPUs (AMD EPYC).", "phonopy, phonon spectrum and thermal properties from given force constants (8 atoms): 2 s on 4 vCPUs (AMD EPYC).", "phonopy, phonon density of states from given force constants (8 atoms): 2 s on 4 vCPUs (AMD EPYC).", "phonopy, phonon dispersion from given force constants (8 atoms): 2 s on 4 vCPUs (AMD EPYC).", "Together these used 5.7 vCPU-hours."]}}